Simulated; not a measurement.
{"formula": "BiCu2Se3", "space_group": "C2/m", "property": "Bader charges", "method": {"name": "r²SCAN+rVV10, with Bader's analysis of the density", "program": "our DFT code", "known_error": "In our tests on over 100 crystals, our DFT code's and VASP's mean charges of an element differed by 0.01 e in the median, and by about 0.3 e at most, in perchlorates, where our DFT code's match a calculation with all the electrons."}, "notes": ["Sites are numbered by element in the order of the structure's list, and are given only where an element's atoms differ by 0.05 e or more.", "A Bader charge is not an oxidation state: in a salt it's usually smaller, and in an alloy it also counts how the atoms share the space.", "Our own script averages the atoms' charges, and gives any maximum of the density on a bond between two like atoms of a non-metal or metalloid to those atoms.", "Electrons between the atoms, as in an electride, count as an atom's unless the density has a maximum there.", "The values leave out spin–orbit coupling."], "structure": {"cell": {"a": 22.09, "b": 3.947, "c": 6.632, "beta": 106.15}, "sites": [["Bi", "4i", 0.138, 0, 0.448], ["Cu", "4i", 0.2166, 0, 0.8946], ["Cu", "4i", 0.4499, 0, 0.3504], ["Se", "4i", 0.1009, 0, 0.8255], ["Se", "4i", 0.2557, 0, 0.2731], ["Se", "4i", 0.4508, 0, 0.7365]], "relaxed_in": "r²SCAN+rVV10", "starting_structure": "a calculated one from the Alexandria database"}, "values": {"mean_charges_e": {"Bi": 1.08, "Cu": 0.41, "Se": -0.63}, "charges_of_unlike_sites_e": {"Se1": -0.61, "Se2": -0.69, "Se3": -0.61}, "mean_basin_volumes_Å3": {"Bi": 24.5, "Cu": 13.6, "Se": 29.0}}, "ground_state": {"method": "r²SCAN+rVV10", "program": "our DFT code", "energy_above_hull_meV_per_atom": 100, "magnetic_order": "none"}, "run_times": {"this_property": ["Our DFT code, r²SCAN+rVV10 single point with Bader charges (12 atoms, 405 k-points): 35 s on 16 vCPUs (Intel Xeon)."]}}